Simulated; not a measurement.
{"formula": "TiCu8", "space_group": "I4/mmm", "property": "relaxed structure and formation energy", "method": {"name": "r²SCAN", "program": "dft", "known_error": "On alloys and other crystals with few anions or none in our tests, it missed measured formation enthalpies by 0.05 eV per atom and volumes by 1.5% on average. Its competing phases and elements may have used any of our builds. Put on one zero, their energies agreed within 0.13 meV per atom in nine of ten, but about one magnetic run in fifty ended in another state."}, "notes": ["A learned potential took the relaxation's first steps, and DFT finished it. No distortion of lower symmetry was looked for, except any that an order of spins or orbitals brings, so the crystal may be unstable against one.", "The hull is built from a list of measured and predicted phases of these elements, in the same method. Most of those were relaxed by a learned potential and then loosely by DFT, which in a few left the potential's cell as it was.", "In our tests the cohesive energies of 22 transition metals missed by 0.4 eV per atom on average, and a compound carries its elements' errors in proportion.", "The states at the Fermi level are averaged over about 0.1 eV.", "A label such as Cu1 counts that element's sites, in the structure's order.", "The formation energy is relative to ω-Ti (lower in r²SCAN than its usual form) and fcc Cu.", "Our list of phases has no other structure of this formula, so none was compared."], "values": {"formation_energy_eV_per_atom": 0.028, "energy_above_hull_meV_per_atom": 78, "cohesive_energy_eV_per_atom": 3.95, "band_gap_eV": 0.0, "states_at_fermi_level_per_eV_per_atom": 0.73, "unenhanced_sommerfeld_coefficient_mJ_per_K2_per_mol_of_atoms": 1.71, "density_g_per_cm3": 8.52, "volume_Å3_per_atom": 12.04, "magnetic_order": "none", "dimensions_of_bonding": 3, "is_polar": false, "nearest_neighbours_Å": {"Cu–Cu": 2.52, "Ti–Cu": 2.59}, "neighbours": {"Ti": "12 Cu (8 at 2.59 and 4 at 2.61 Å) [cuboctahedron]", "Cu1": "10 Cu at 2.52 to 2.63 Å and 2 Ti at 2.59 Å [cuboctahedron]", "Cu2": "11 Cu (5 at 2.55, 2 at 2.56 and 4 at 2.58 Å) and 1 Ti at 2.61 Å [cuboctahedron]"}, "shortest_distances_of_other_pairs_Å": {"Ti–Ti": 3.6}, "lowest_mixture_of_other_formulas": [{"formula": "TiCu4", "space_group": "Pnma", "share_of_atoms": 0.556, "formation_energy_eV_per_atom": -0.091, "structure_is_from": "the Materials Project"}, {"formula": "Cu", "share_of_atoms": 0.444}], "energy_above_that_mixture_meV_per_atom": 78}, "structure": {"cell": {"a": 7.757, "c": 3.602}, "sites": [["Ti", "2a", 0, 0, 0], ["Cu", "8h", 0.3304, 0.3304, 0], ["Cu", "8i", 0.3359, 0, 0]], "relaxed_in": "r²SCAN", "before_relaxation": {"source": "a calculated one from the Alexandria database", "space_group": "I4/mmm", "cell": {"a": 7.895, "c": 3.612}, "sites": [["Ti", "2a", 0, 0, 0], ["Cu", "8h", 0.3309, 0.3309, 0], ["Cu", "8i", 0.3349, 0, 0]]}}, "notes_on_the_results": {"notes": ["No lower state came from starting with parallel or opposed spins."]}, "run_times": {"relaxation_and_ground_state": ["The learned potential PET-MAD, first guess at the structure, which DFT may not use (9 atoms): 17 s on 4 vCPUs (Intel Xeon).", "r²SCAN single point, 10 runs: from 4 s (9 atoms, 320 k-points, light settings) to 45 s (9 atoms, 1,029 k-points) on 4 vCPUs, summing to 3.6 min.", "r²SCAN relaxation, 2 runs (9 atoms): 18 s (360 k-points, 4 steps) and 28 s (1,029 k-points, 6 steps) on 4 vCPUs (Intel Xeon 6975P-C).", "r²SCAN single point with band energies (9 atoms, 375 k-points, bands at 229 k-points): 25 s on 4 vCPUs (Intel Xeon 6975P-C).", "Together these used 20 vCPU-minutes."]}}